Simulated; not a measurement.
{"formula": "Nd8CoGa3", "space_group": "P6_3mc", "property": "electric field gradients and quadrupole couplings", "method": {"name": "r²SCAN", "program": "our DFT code", "known_error": "In our tests on 74 crystals, none a known magnet or with a U, 83 quadrupole couplings lay typically 10% from the measured ones, but small ones can be far off, and in four salts with nearly degenerate d orbitals Fe's Mössbauer splittings were mostly 1.6 to 3 times too large."}, "notes": ["The gradients are for atoms at rest. Vzz is the tensor's principal value of largest size. A coupling is the size of eQVzz/h, for the isotope's tabulated quadrupole moment Q (Stone, IAEA, INDC(NDS)-0833, 2021). A site's number counts its element's sites in the structure's order.", "The gradients are those of the magnetic state, whose order, uneven filling of the orbitals or slight distortion can give a site a gradient or an asymmetry that the structure's symmetry forbids. Where it makes a site's atoms differ, the largest is given. An NQR line leaves out the hyperfine field of that order, which would split it.", "In our tests on five metals of lanthanides with 4f in the core, each relaxed in both codes, our DFT code's and VASP's gradients at atoms other than the lanthanide and Pt differed by up to a quarter, and small ones and their asymmetries by more.", "Any hyperfine field from the 4f moments of Nd is left out.", "The remaining notes are on the crystal's structure and ground state.", "Nd is calculated as trivalent, with its 4f electrons held in the core, so their moment and levels are left out. Its PAW file is pslibrary's, regenerated with an added f projector that was set by agreement with VASP.", "r²SCAN can give a metal moments that are too large, or that the real one lacks, and can choose the wrong order."], "caution": "Some of these results are doubtful; see the notes after them.", "values": {"sites": {"Nd1": {"Vzz_1e21_V_per_m2": null}, "Nd2": {"Vzz_1e21_V_per_m2": null}, "Nd3": {"Vzz_1e21_V_per_m2": null}, "Nd4": {"Vzz_1e21_V_per_m2": null}, "Co": {"Vzz_1e21_V_per_m2": 1.56, "asymmetry": 0.0, "isotope": "59Co", "quadrupole_coupling_size_MHz": 15.8, "highest_NQR_line_MHz": 3.39}, "Ga": {"Vzz_1e21_V_per_m2": 2.73, "asymmetry": 0.92, "Vzz_axis": "towards a neighbouring Nd", "isotope": "69Ga", "quadrupole_coupling_size_MHz": 11.3, "highest_NQR_line_MHz": 6.39}}}, "structure": {"cell": {"a": 10.408, "c": 7.09}, "sites": [["Nd", "2a", 0, 0, 0], ["Nd", "2b", "1/3", "2/3", 0.1054], ["Nd", "6c", 0.1707, 0.8293, 0.7834], ["Nd", "6c", 0.4629, 0.5371, 0.4854], ["Co", "2b", "1/3", "2/3", 0.7179], ["Ga", "6c", 0.1643, 0.8357, 0.2366]], "relaxed_in": "r²SCAN", "starting_structure": "a calculated one from the Materials Project"}, "ground_state": {"method": "r²SCAN", "program": "our DFT code", "energy_above_hull_meV_per_atom": 0, "magnetic_order_without_4f_moments": "ferrimagnetic", "kind_of_order_is_decided_in_this_method": false}, "notes_on_the_results": {"notes": ["In 10²¹ V/m², Vzz comes out as −4.88 (asymmetry 0.00) at Nd1, +6.82 (asymmetry 0.00) at Nd2, +4.82 (asymmetry 0.72) at Nd3 and −4.16 (asymmetry 0.46) at Nd4. That isn't given as a value, since the 4f electrons are frozen as a round shell, which leaves out their own gradient.", "By Löwdin's projections, Ga's p orbital along the axis of Vzz holds 0.83 electrons, and the two across it 0.86 each on average. These counts move charge from anions to cations, so they compare only between sites with like neighbours, and to about 0.03 electron. In our tests an imbalance of under 0.2 electron followed the gradient poorly.", "At Co, a coarser mesh of k-points may change the gradient by up to a quarter, or by 0.04 × 10²¹ V/m² where it is small.", "Where the asymmetry is near 1, Vzz's sign and axis say little.", "The remaining notes are on the crystal's structure and ground state.", "The magnetic order is undecided, since the lowest states are too close to rank with confidence."]}, "run_times": {"this_property": ["Our DFT code, r²SCAN single point with electric field gradients, 2 runs (24 atoms, spin-polarised): 2.4 min (175 k-points) and 2.9 min (324 k-points) on 16 vCPUs (AMD EPYC).", "Our DFT code, r²SCAN single point (24 atoms, 200 k-points, spin-polarised): 4.4 min on 16 vCPUs (AMD EPYC).", "Together these used 2.6 vCPU-hours."]}}